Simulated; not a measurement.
{"formula": "Ni8Si2As", "space_group": "C2/m", "property": "orbital make-up of the electronic states", "method": {"name": "r²SCAN, with Löwdin's projections of the states", "program": "our DFT code", "known_error": "In our tests on 61 crystals, our DFT code and VASP agreed within 0.05 eV on a centre and 1 point on a share nine times in ten, but another choice of orbitals often changes a share by 10 to 60% of itself, and typically moves a centre by 0.1 eV, or by 0.3 for an early metal's d and 0.7 for a metal's p."}, "notes": ["Our DFT code projects the states on free atoms' orbitals, made orthogonal by Löwdin's method, and our own script averages over energy, so counts and shares are approximate.", "A shell's centre is the mean energy of the middle 80% of its filled states, over all its element's atoms, and its marks are the means around their 10% and 90% points. Its count includes its share of the bonds, so a formally empty shell has one too.", "Energies are from the Fermi level, and states are counted down to −12 eV, or −17 for Si 3p, As 4s and As 4p. A shell may have gaps between its marks, so its centre is a mean and needn't be a level. Weight in a distant band can pull a mark far out, and the centre too.", "Densities of states are of both spins, and are converged to about 5%, except beside narrow peaks and in dips. Those at the Fermi level are averaged over about 0.1 eV, so beside a steep edge they take in its tail.", "The rest of the states lies in shells that aren't named, such as most elements' outer s, or in no orbital, as between the atoms. Most metals' empty p shells aren't projected on, so their neighbours' counts and shares take in part of that weight."], "structure": {"cell": {"a": 12.877, "b": 3.696, "c": 5.508, "beta": 111.2}, "sites": [["Ni", "4i", 0.0964, 0, 0.4566], ["Ni", "4i", 0.1704, 0, 0.9384], ["Ni", "4i", 0.3101, 0, 0.724], ["Ni", "4i", 0.4736, 0, 0.241], ["Si", "4i", 0.3139, 0, 0.3194], ["As", "2a", 0, 0, 0]], "relaxed_in": "r²SCAN", "starting_structure": "a calculated one from the Alexandria database"}, "values": {"filled_shells": {"Ni 3d": {"electrons_per_atom": 8.9, "centre_eV": -2.04, "lower_mark_eV": -4.1, "upper_mark_eV": -0.7}, "Si 3p": {"electrons_per_atom": 3.1, "centre_eV": -4.85, "lower_mark_eV": -7.1, "upper_mark_eV": -1.9}, "As 4s": {"electrons_per_atom": 1.6, "centre_eV": -12.86, "lower_mark_eV": -13.7, "upper_mark_eV": -7.5}, "As 4p": {"electrons_per_atom": 3.8, "centre_eV": -5.47, "lower_mark_eV": -7.1, "upper_mark_eV": -2.3}}, "states_at_the_fermi_level_per_eV_per_atom": 0.58, "mean_states_per_eV_per_atom_in_ranges_from_the_fermi_level": {"−1.5 to 0 eV": 1.62, "−0.3 to 0 eV": 0.64, "0 to 0.3 eV": 0.46, "0 to 1.5 eV": 0.36}, "shares_at_the_fermi_level_percent": {"Ni 3d": 75, "Si 3p": 9, "As 4p": 5, "As 4s": 1, "the rest": 10}, "states_at_the_fermi_level_per_eV_per_atom_of_its_element": {"Ni 3d": 0.6, "Si 3p": 0.28, "As 4s": 0.057, "As 4p": 0.32}}, "ground_state": {"method": "r²SCAN", "program": "our DFT code", "energy_above_hull_meV_per_atom": 49, "magnetic_order": "none"}, "notes_on_the_results": {"notes": ["Within 1.5 eV of the Fermi level the density of states, per eV and atom and averaged over about 0.1 eV, is highest (2.45) at −1.00 eV. Within 1.5 eV of the Fermi level it is lowest (0.32) at +0.55 eV."]}, "run_times": {"this_property": ["Our DFT code, r²SCAN single point with density of states (11 atoms, 700 k-points, 4,693-point k-mesh for the density of states): 81 s on 16 vCPUs (AMD EPYC)."]}}